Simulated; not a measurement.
{"formula": "CsSrVI6", "space_group": "C2", "property": "refractive index and optical absorption", "method": {"name": "r²SCAN+U+rVV10 by independent particles, moved to HSE06's gap, without excitons, local fields, phonons or spin–orbit coupling", "program": "dft", "known_error": "We have no test on magnets, and in our tests on 54 other crystals with direct gaps over 1.2 eV, it missed the refractive index measured below the gap by 3% on average."}, "notes": ["In a magnet one shift for all transitions is crude, and those within an ion's own shell, which colour many such crystals, are missing. If p, d or f levels of I form a band edge, spin–orbit coupling mixes them, which can brighten a weak or forbidden transition, though not one that parity forbids, and can shrink the spread between polarisations.", "HSE06 can hold up moments and open a false gap in a compound that is really a metal, as many with one d electron or a mixed valence are.", "The onsets share the error of HSE06's gap. In our tests on 44 magnetic insulators of 3d metals, HSE06 missed the measured gap, mostly an edge of absorption, by 0.7 eV on average, and was usually too wide.", "Coordinates of k are in the reciprocal axes of the conventional cell.", "The remaining notes are on the crystal's structure and ground state.", "In our tests on five chlorides and bromides, the gap in r²SCAN with a U was up to 1.5 eV too narrow.", "With spin–orbit coupling a gap in r²SCAN+U+rVV10 is usually too narrow, so it needn't be nearer the real one than the gap without.", "r²SCAN+U+rVV10 can choose the wrong magnetic order, or give one to a crystal that really has none.", "With a U, an order of the d orbitals can distort a crystal far more than it really does."], "caution": "Some of these results are doubtful; see the notes after them.", "structure": {"cell": {"a": 7.775, "b": 13.982, "c": 8.02, "beta": 90.87}, "sites": [["Cs", "2a", 0, 0, 0], ["Sr", "2b", 0, 0.3395, 0.5], ["V", "2b", 0, 0.6675, 0.5], ["I", "4c", 0.1232, 0.524, 0.2872], ["I", "4c", 0.1455, 0.8042, 0.2893], ["I", "4c", 0.2039, 0.1734, 0.2986]], "relaxed_in": "r²SCAN+U+rVV10 (U = 1 eV on V)", "starting_structure": "a calculated one from the Alexandria database"}, "values": {"refractive_index_at_long_wavelengths": 1.9, "electronic_permittivity": 3.61, "refractive_index_at_589_nm": 2.12, "refractive_index_at_589_nm_by_polarisation": {"along c": 2.01, "along b": 2.04, "along a": 2.31}, "birefringence_at_long_wavelengths": 0.036, "birefringence_at_589_nm": 0.298, "abbe_number": null, "onset_of_direct_absorption_at_1_per_μm_eV": 2.14, "onset_above_band_gap_eV": 0.05, "onset_of_direct_absorption_at_10_per_μm_eV": 3.56, "direct_absorption_at_589_nm_per_μm": 0, "efficiency_of_an_ideal_solar_cell_0.5_μm_thick_by_direct_absorption_percent": 18.6}, "ground_state": {"method": "r²SCAN+U+rVV10", "program": "dft", "energy_above_hull_meV_per_atom": 94, "magnetic_order": "ferromagnetic", "kind_of_order_is_decided_in_this_method": false}, "notes_on_the_results": {"notes": ["Every transition is moved up by 0.95 eV, which makes the least direct gap 2.12 eV, as in HSE06. The band gap in HSE06 is 2.09 eV, and without phonons nothing is absorbed between the two.", "The transition across r²SCAN+U+rVV10's least direct gap, at the zone-boundary point k = (0, 1, 0), is weak: its Kane energy 2|p|²/m is 0.13 eV, as a mean over polarisations. No transition at that point up to 3.0 eV higher has a mean Kane energy of 1 eV.", "Some polarisation reaches 1 per μm at 2.12 eV, and at 2.24 eV all of them do, a spread of 0.12 eV. The first polarisation lies along a and the last nearly perpendicular to the ab plane, 89° apart.", "Up to 9 eV, the mean ε₂, smoothed by 0.1 eV, has 6 peaks, of which the lowest in energy and the most prominent are 0.72 at 2.3 eV, 1.7 at 3.9 eV, 3.5 at 5.4 eV and 5.1 at 8.4 eV.", "The mean index doesn't rise from 656 nm to 486, where it is 2.01 and 1.97, so it has no Abbe number.", "Sunlight (AM1.5G) offers 12.6 mA/cm² above the band gap of 2.09 eV, of which a film 500 nm thick on a mirror, with no reflection at its front, absorbs 11.3. With only the radiative loss of a perfect absorber with that gap, a film's efficiency would be 18.6%.", "Spin–orbit coupling, which is left out, narrows the band gap by an estimated 0.21 eV, and may move the onsets by as much. The absorption at 589 nm could then be much stronger.", "The remaining notes are on the crystal's structure and ground state.", "The crystal's relaxation began in space group P312 with 9 atoms in the primitive cell, and didn't keep that symmetry.", "The magnetic order is undecided, since the lowest states are too close to rank with confidence. The spins lie 7.8 Å or more apart and hardly couple, so they would be paramagnetic at all but the lowest temperatures.", "The gap depends on the order: in r²SCAN+U+rVV10 and on the same k-points, another state, with opposed spins and no net moment, has a gap that is 0.10 eV wider."]}, "run_times": {"this_property": ["HSE06 single point with band energies (9 atoms, 3×3×3 k-mesh, bands at 5 k-points, spin-polarised): 2.5 min on 16 vCPUs (Intel Xeon).", "r²SCAN+U+rVV10 single point with independent-particle optics (9 atoms, 144 k-points, 36-point k-mesh for the optics, 149 bands, k·p interpolation between the k-points, spin-polarised): 93 s on 16 vCPUs (Intel Xeon).", "r²SCAN+U+rVV10 single point with independent-particle optics (9 atoms, 144 k-points, 1 k-point for the optics, 28 empty bands, spin-polarised): 2.9 min on 16 vCPUs (Intel Xeon).", "Together these used 1.8 vCPU-hours."]}}